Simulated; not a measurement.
{"formula": "SrH2", "space_group": "P6_3/mmc", "property": "elastic stiffness", "method": {"name": "r²SCAN, from the stresses under strains of about 1% with the atoms relaxed, at 0 K", "program": "dft", "known_error": "In our tests of r²SCAN on semiconductors and insulators without moments, the bulk modulus was typically 6% from the measured one (167 crystals), and the shear modulus 4%, mostly too high (57)."}, "notes": ["The constants are the independent ones, in Voigt's notation, with x along a and y in the plane of a and b.", "The first three moduli are a polycrystal's, as Hill's means of Reuss's and Voigt's bounds, and they give the sound speeds and the Debye temperature. The hydrostatic bulk modulus is a single crystal's, in the limit of zero pressure. The minimum conductivity is Cahill's estimate of what vibrations alone would carry in the same solid fully disordered, at high temperature, and isn't the crystal's.", "An elastically stable crystal can still have unstable vibrations.", "The remaining notes are on the crystal's structure and ground state.", "A real form can lie above another if it is made at high pressure or temperature. DFT can also misrank two forms, as r²SCAN puts rutile above anatase, and hcp Co above bcc.", "The gap in r²SCAN is typically 20 to 30% too narrow, by our tests."], "structure": {"cell": {"a": 4.107, "c": 5.698}, "sites": [["Sr", "2c", "1/3", "2/3", 0.25], ["H", "2a", 0, 0, 0], ["H", "2d", "1/3", "2/3", 0.75]], "relaxed_in": "r²SCAN", "starting_structure": "a calculated one from the Materials Project"}, "values": {"bulk_modulus_GPa": 41.1, "shear_modulus_GPa": 26.7, "young_modulus_GPa": 65.8, "poisson_ratio": 0.23, "elastically_stable": true, "elastic_constants_GPa": {"C11": 87.9, "C12": 48.4, "C13": 17.2, "C33": 53.3, "C44": 35.6}, "density_g_per_cm3": 3.58, "hydrostatic_bulk_modulus_GPa": 38.3, "bulk_modulus_bounds_GPa": [38.3, 43.9], "shear_modulus_bounds_GPa": [25.4, 28.0], "universal_anisotropy_index": 0.65, "bulk_over_shear_modulus": 1.54, "young_moduli_along_x_y_z_GPa": [60.1, 60.1, 49.0], "linear_compressibilities_along_x_y_z_per_TPa": [5.41, 5.41, 15.3], "longitudinal_sound_speed_km_per_s": 4.63, "transverse_sound_speed_km_per_s": 2.73, "mean_sound_speed_km_per_s": 3.03, "debye_temperature_K": 375, "minimum_lattice_thermal_conductivity_W_per_m_K": 0.97}, "measured": ["The measured bulk modulus is 42.4 GPa, extrapolated to zero pressure from above about 7 GPa, at room temperature, by x-ray diffraction under compression, on a powder (Nakano et al., Science and Technology of Advanced Materials, 2026).", "A bulk modulus that is fitted to volumes under pressure depends on how fast the fit lets it rise with pressure, and can be off by several per cent. At room temperature it also tends to lie below its value at 0 K.", "Measured on SrH2 (orthorhombic, Pnma): density 3.269 g/cm³.", "Measured on SrH2 (distorted PbCl2 type, Pnma): density 3.27 g/cm³."], "ground_state": {"method": "r²SCAN", "program": "dft", "energy_above_hull_meV_per_atom": 45, "magnetic_order": "none"}, "notes_on_the_results": {"notes": ["The remaining notes are on the crystal's structure and ground state.", "The crystal's relaxation began in space group Cmcm with 6 atoms in the primitive cell, and ended within 0.03 Å of the higher symmetry of space group P6_3/mmc.", "The crystal lies 45 meV per atom above another structure of this formula, a measured one (COD 4030810) in space group Pnma."]}, "run_times": {"this_property": ["r²SCAN relaxation in a fixed cell for the elastic constants, 7 runs (6 atoms, 245 k-points): from 7 s (1 step) to 11 s (3 steps) on 4 vCPUs (Intel Xeon), summing to 70 s."]}}